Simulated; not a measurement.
{"formula": "Y2AuAl2", "space_group": "P4/mbm", "property": "plasma frequency and Fermi velocity", "method": {"name": "r²SCAN", "program": "The DFT code and BoltzTraP2 26.3.1", "known_error": "In our tests on 28 metals, its plasma frequencies missed the measured ones by 13% in the median and were mostly too high, most of all in the magnets Fe and FeSn, at 1.7 and 2.6 times the measured."}, "notes": ["BoltzTraP2 interpolated the bands from 630 irreducible k-points. The sums over the Fermi surface are at 300 K, without spin–orbit coupling. The plasma frequency is Drude's, unscreened. All electrons are taken to have one mean free path λ, which isn't calculated. Correlations that make electrons heavier are left out."], "structure": {"cell": {"a": 6.858, "c": 4.685}, "sites": [["Y", "4g", 0.1701, 0.6701, 0], ["Au", "2b", 0, 0, 0.5], ["Al", "4h", 0.3643, 0.8643, 0.5]], "relaxed_in": "r²SCAN", "starting_structure": "a calculated one from the Alexandria database"}, "values": {"plasma_frequency_eV": 2.85, "rms_fermi_velocity_1e5_m_per_s": 3.2, "resistivity_times_mean_free_path_1e-16_ohm_m2": 20.5, "lowest_plasma_frequency_eV": 2.77, "highest_plasma_frequency_eV": 3.01, "resistivity_times_mean_free_path_along_best_axis_1e-16_ohm_m2": 17.2, "resistivity_times_mean_free_path_along_worst_axis_1e-16_ohm_m2": 22.6}, "ground_state": {"method": "r²SCAN", "program": "dft", "energy_above_hull_meV_per_atom": 85, "magnetic_order": "none"}, "notes_on_the_results": {"notes": ["The plasma frequency is 2.77 eV in the ab plane and 3.01 along c, with a root mean square of 2.85. On their own k-mesh, these sums have 0.67 states per eV and atom at the Fermi level.", "The resistivity times λ is 22.6 × 10⁻¹⁶ Ω m² in the ab plane and 17.2 along c, with a harmonic mean of 20.5.", "The remaining notes are on the crystal's structure and ground state.", "Another structure of this formula, one from Alexandria in space group C2/m, lies 61 meV per atom below the crystal."]}, "run_times": {"this_property": ["r²SCAN single point with band energies (10 atoms, 192 k-points, bands at 45 k-points): 15 s on 4 vCPUs (Intel Xeon).", "r²SCAN single point with band energies, 6 runs (10 atoms, 192 k-points): from 9 s (bands at 105 k-points) to 28 s (bands at 320 k-points) on 16 vCPUs (Intel Xeon), summing to 1.8 min.", "BoltzTraP2, band interpolation and Boltzmann transport, 4 runs (10 atoms, 7 bands): from 2 s (45 irreducible k-points) to 5 s (630 irreducible k-points) on 4 vCPUs (Intel Xeon), summing to 13 s.", "Together these used 30 vCPU-minutes."]}}